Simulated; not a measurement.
{"material": "amorphous Si₇₃Y₂₇ oxynitride with 34% N", "family": "silicate glasses and oxynitrides", "design": {"base": "Si", "second": "Y", "second_percent": 27, "third": null, "third_percent": 0, "fourth": null, "fourth_percent": 0, "nitrogen": 34}, "nominal_atomic_percent": {"N": 20.89, "O": 40.56, "Si": 28.14, "Y": 10.41}, "method": "One cell of this glass, which learned potentials quenched from the melt and DFT then relaxed. One cell's values scatter about the glass's. Springs kept the hot anions from pairing. So fast a quench leaves more disorder than a real glass has, and the composition may really crystallise or unmix. VASP then calculated the cells in r²SCAN+rVV10 at one k-point, without spin. A cell counts as relaxed if no force is over 0.15 eV/Å. A learned potential proposes how the ions follow a strain or a field, and directions in which it slides are pinned. That can leave one cell's modulus a fifth too high. The moduli are Voigt's averages, an upper bound. Neighbours are counted within 1.32 times the cation's usual distance to its three nearest anions, and their means are over the cations. The mean bond length averages each kind of bond's median. The formation energy is from the elements' crystals and molecules, whose runs had their own cutoff and k-meshes, with no correction. The electrons' responses are plain r²SCAN's. The spectrum is of independent electrons on a finer mesh, with the empty bands raised by HSE06's shift. Tauc's line is fitted where α is 30,000 to 200,000 per cm, and no gap is given where it ends well below the cells' lowest transitions. The index is at 633 nm, from ε∞ in a finite field, with that spectrum's dispersion.", "check_against_measurements": {"summary": "Against measurements on dense films and bulk glasses of oxides and oxynitrides, this method's mean error, and its root-mean-square error in a change, were: density 1% low and 5% (45 cases); Young's modulus 18% low and 21% (29 cases); index 1% high and 3% (34 cases); dielectric constant κ 3% low and 37% (76 cases); Tauc gap 13% low and 23% (31 cases, and 1 with no value). Over amorphous materials of all sorts, they were 1% high and 2% for 50 bond lengths, and 1% high and 13% for 53 coordination numbers. No formation energy or thermal conductivity was compared.", "properties": {"density": {"bar": "met", "least_change_taken_as_resolved": "12%"}, "Young's modulus": {"bar": "missed, with an error in a change of 21% (23% among films), against a bar of 11% and 64% for predicting no change", "least_change_taken_as_resolved": "26%"}, "refractive index": {"bar": "missed, with an error in a change of 4.1% among films, against a bar of 3.5% and 19% for predicting no change", "least_change_taken_as_resolved": "7%"}, "dielectric constant κ": {"bar": "missed, with an error in a change of 37% (45% among films), against a bar of 15% and 90% for predicting no change", "least_change_taken_as_resolved": "45%"}, "Tauc gap": {"bar": "missed, with an error in a change of 23%, against a bar of 9% and 39% for predicting no change", "least_change_taken_as_resolved": "26%"}, "mean bond length": {"bar": "missed, with an error in a change of 2.7% among films, against a bar of 2% and 22% for predicting no change", "least_change_taken_as_resolved": "4%"}, "mean coordination number": {"bar": "missed, with an error in a change of 13% (15% among films), against a bar of 10% and 69% for predicting no change", "least_change_taken_as_resolved": "17%"}}}, "atoms_in_the_cell": {"N": 20, "O": 39, "Si": 27, "Y": 10}, "density_g_per_cm3": 3.505, "youngs_modulus_gpa": 133.066, "mean_coordination": 4.676, "mean_bond_length_angstrom": 1.931, "formation_energy_ev_per_atom": -2.519, "static_dielectric_constant": 8.954, "refractive_index": 1.83, "tauc_gap_ev": 4.907, "bulk_modulus_gpa": 87.08, "shear_modulus_gpa": 53.427, "electronic_dielectric_constant": 3.272, "hse06_gap_between_levels_at_gamma_ev": 4.697, "failures": [], "structure_from_the_learned_potential": {"cubic_cell_side_angstrom": 10.682, "positions_angstrom": {"N": [[2.05, 5.354, 8.888], [0.037, 9.768, 4.969], [7.526, 1.496, 8.259], [9.066, 6.898, 4.734], [6.106, 10.124, 9.701], [1.476, 1.42, 5.244], [7.871, 3.689, 6.272], [7.558, 4.737, 0.795], [2.58, 9.465, 4.277], [3.568, 8.044, 8.262], [2.276, 10.19, 6.97], [2.775, 7.261, 0.107], [4.429, 7.76, 5.363], [5.292, 3.907, 7.541], [6.816, 6.435, 6.579], [7.392, 1.449, 3.32], [4.863, 5.057, 4.951], [9.018, 8.721, 7.02], [9.484, 1.22, 6.291], [7.124, 4.763, 8.877]], "O": [[4.067, 2.263, 5.689], [8.024, 9.958, 4.945], [4.867, 1.079, 7.829], [8.038, 4.86, 3.3], [10.097, 7.689, 9.528], [3.462, 1.468, 3.293], [0.992, 7.897, 7.433], [7.563, 7.146, 9.963], [1.287, 3.396, 0.541], [6.502, 6.919, 3.901], [0.425, 8.395, 1.135], [7.263, 1.428, 0.563], [6.729, 1.47, 5.752], [9.582, 6.328, 7.211], [3.695, 7.679, 2.657], [4.738, 6.035, 9.202], [5.38, 3.709, 2.348], [1.588, 9.402, 9.539], [2.663, 3.725, 4.008], [9.423, 2.977, 1.556], [10.218, 5.408, 2.025], [8.318, 7.363, 2.089], [5.487, 10.378, 4.354], [0.932, 1.407, 2.064], [2.454, 9.805, 1.336], [0.547, 3.265, 7.338], [9.546, 4.963, 9.933], [5.218, 6.149, 1.184], [2.301, 4.788, 6.285], [5.116, 3.853, 10.537], [6.26, 9.708, 7.236], [2.299, 6.381, 4.411], [2.829, 5.181, 1.662], [10.469, 3.516, 4.902], [10.251, 1.578, 10.322], [6.463, 10.157, 1.668], [2.974, 2.877, 8.092], [4.549, 1.054, 0.83], [9.108, 10.435, 1.783]], "Si": [[1.927, 4.095, 7.761], [5.424, 4.551, 9.098], [3.174, 7.838, 4.256], [7.991, 2.033, 6.716], [1.538, 10.307, 5.476], [3.646, 6.542, 1.453], [7.752, 0.6, 1.961], [5.879, 4.65, 1.162], [8.455, 7.194, 6.257], [2.83, 2.178, 4.592], [8.027, 6.627, 3.461], [0.137, 2.328, 5.938], [6.905, 4.695, 7.158], [6.312, 0.324, 8.263], [5.926, 0.395, 0.351], [5.595, 6.57, 5.214], [2.134, 8.946, 8.053], [6.928, 0.381, 4.533], [8.914, 4.498, 1.921], [4.331, 2.52, 7.292], [9.366, 10.103, 5.879], [3.203, 5.016, 4.916], [0.182, 2.265, 0.946], [10.153, 7.747, 7.949], [3.157, 6.627, 9.126], [1.826, 8.743, 0.314], [8.058, 5.6, 10.033]], "Y": [[0.099, 5.532, 5.22], [3.256, 2.922, 1.589], [8.542, 2.709, 9.866], [5.908, 8.038, 8.672], [8.927, 8.552, 0.497], [4.355, 9.833, 6.17], [4.19, 10.199, 2.572], [6.501, 3.388, 4.262], [0.85, 5.554, 0.252], [0.543, 10.076, 2.717]]}}, "structure_relaxed_by_dft": {"cubic_cell_side_angstrom": 10.653, "positions_angstrom": {"N": [[2.026, 5.37, 8.871], [0.041, 9.721, 4.946], [7.502, 1.489, 8.255], [9.069, 6.797, 4.734], [6.088, 10.088, 9.671], [1.453, 1.413, 5.213], [7.836, 3.646, 6.253], [7.516, 4.723, 0.807], [2.585, 9.468, 4.275], [3.564, 8.061, 8.247], [2.259, 10.191, 6.968], [2.785, 7.27, 0.111], [4.427, 7.753, 5.37], [5.287, 3.878, 7.531], [6.805, 6.395, 6.546], [7.393, 1.439, 3.326], [4.853, 5.054, 4.928], [9.009, 8.654, 7.005], [9.448, 1.174, 6.283], [7.112, 4.761, 8.862]], "O": [[4.043, 2.277, 5.668], [8.006, 9.882, 4.921], [4.838, 1.082, 7.817], [7.997, 4.817, 3.301], [10.125, 7.637, 9.569], [3.46, 1.502, 3.281], [0.987, 7.892, 7.462], [7.544, 7.157, 9.957], [1.264, 3.445, 0.474], [6.482, 6.933, 3.883], [0.449, 8.348, 1.193], [7.251, 1.442, 0.554], [6.702, 1.418, 5.754], [9.468, 6.267, 7.352], [3.696, 7.698, 2.648], [4.722, 6.023, 9.161], [5.342, 3.677, 2.36], [1.584, 9.408, 9.545], [2.586, 3.751, 4.01], [9.397, 2.962, 1.518], [10.249, 5.285, 2.188], [8.36, 7.259, 2.069], [5.472, 10.34, 4.334], [0.997, 1.484, 2.029], [2.442, 9.819, 1.352], [0.523, 3.216, 7.33], [9.523, 4.977, 10.028], [5.195, 6.133, 1.202], [2.292, 4.782, 6.271], [5.083, 3.849, 10.518], [6.252, 9.686, 7.204], [2.319, 6.387, 4.366], [2.782, 5.201, 1.693], [10.39, 3.437, 4.86], [10.236, 1.562, 10.262], [6.466, 10.134, 1.656], [2.938, 2.897, 8.078], [4.543, 1.075, 0.815], [9.115, 10.431, 1.765]], "Si": [[1.87, 4.11, 7.728], [5.406, 4.537, 9.074], [3.187, 7.851, 4.253], [7.966, 2.001, 6.703], [1.527, 10.278, 5.473], [3.629, 6.546, 1.462], [7.749, 0.616, 1.954], [5.841, 4.627, 1.182], [8.484, 7.085, 6.274], [2.794, 2.192, 4.576], [7.998, 6.603, 3.472], [0.113, 2.3, 5.94], [6.898, 4.674, 7.137], [6.289, 0.325, 8.24], [5.918, 0.403, 0.336], [5.587, 6.562, 5.207], [2.114, 8.954, 8.051], [6.924, 0.347, 4.522], [8.86, 4.463, 1.914], [4.292, 2.525, 7.283], [9.343, 10.022, 5.874], [3.198, 5.023, 4.933], [0.201, 2.286, 0.896], [10.125, 7.677, 7.97], [3.149, 6.636, 9.087], [1.828, 8.738, 0.338], [8.023, 5.606, 10.024]], "Y": [[0.149, 5.39, 4.402], [3.201, 2.907, 1.555], [8.526, 2.706, 9.822], [5.914, 8.01, 8.612], [8.915, 8.534, 0.506], [4.338, 9.845, 6.172], [4.197, 10.204, 2.563], [6.438, 3.338, 4.29], [0.854, 5.609, 0.228], [0.563, 10.112, 2.717]]}}, "run_times": ["melt and quench on the learned potential PET-MAD-S 1.6 (with VASP's single points, to correct its pressure), 6 runs (96 to 104 atoms): 5,177 to 7,464 s each on 4 vCPUs (AMD EPYC).", "r²SCAN+rVV10 relaxation in VASP, 6 runs (96 to 104 atoms): 205 to 1,024 s each on 16 vCPUs (AMD EPYC, Intel Xeon).", "r²SCAN response to a field in VASP, 4 runs (96 to 101 atoms): 662 to 1,798 s each on 16 vCPUs (AMD EPYC, Intel Xeon).", "r²SCAN+rVV10 force constants in VASP, 4 runs (96 to 101 atoms): 414 to 732 s each on 16 vCPUs (AMD EPYC, Intel Xeon).", "r²SCAN+rVV10 elastic constants in VASP, 6 runs (96 to 104 atoms): 537 to 1,218 s each on 16 vCPUs (AMD EPYC, Intel Xeon).", "HSE06 levels in VASP, 4 runs (96 to 101 atoms): 149 to 223 s each on 16 vCPUs (AMD EPYC, Intel Xeon).", "r²SCAN optical spectrum in VASP, 4 runs (96 to 101 atoms): 440 to 911 s each on 16 vCPUs (AMD EPYC, Intel Xeon)."]}